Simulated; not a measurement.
{"formula": "Sc13Al2", "space_group": "P-1", "property": "magnetic ground state among collinear orders", "method": {"name": "r²SCAN", "program": "dft", "known_error": "On metals with no moment on V to Ni or in an f shell in our tests, it told rightly whether a magnet has a net moment or is an antiferromagnet in 4 of 7, gave moments to 7 of 18 that have no magnetic order, and made weak magnets' moments several times too large. Its competing phases and elements may have used any of our builds. Put on one zero, their energies agreed within 0.13 meV per atom in nine of ten, but about one magnetic run in fifty ended in another state."}, "notes": ["The moments are spins alone, and a site's is that within a sphere whose radius is about 0.4 of its atom's shortest bond.", "A label such as Sc2 counts that element's sites, in the structure's order."], "caution": "Some of these results are doubtful; see the notes after them.", "structure": {"cell": {"a": 6.118, "b": 7.866, "c": 8.382, "alpha": 63.87, "beta": 89.07, "gamma": 79.88}, "sites": [["Sc", "1a", 0, 0, 0], ["Sc", "2i", 0.0423, 0.5018, 0.7086], ["Sc", "2i", 0.24, 0.0014, 0.5743], ["Sc", "2i", 0.252, 0.206, 0.1569], ["Sc", "2i", 0.2783, 0.6493, 0.9673], ["Sc", "2i", 0.4358, 0.168, 0.8178], ["Sc", "2i", 0.4665, 0.4001, 0.3813], ["Al", "2i", 0.1579, 0.7777, 0.3594]], "relaxed_in": "r²SCAN", "starting_structure": "a calculated one from the Alexandria database"}, "values": {"magnetic_order": "ferrimagnetic", "kind_of_order_is_decided_in_this_method": false, "net_moment_μB_per_formula_unit": 0.68, "magnetisation_T": 0.022, "site_moments_μB": {"Sc2": [0.12, -0.12], "Sc4": [0.24, -0.06], "Sc5": [0.27, -0.27], "Sc6": [0.19, 0.03], "Sc7": [0.09, -0.09]}, "spin_polarisation_at_fermi_level_percent": -1, "list_of_orders": [{"order": "the ground state's order (spins opposed in all of the Sc5–Sc5 pairs at 3.13 Å, all of the Sc4–Sc5 pairs at 3.16 Å and all of the Sc5–Sc6 pairs at 3.42 Å)", "energy_meV_per_magnetic_atom": -6.8}, {"order": "spins opposed in none of the Sc6–Sc6 pairs at 3.03 Å, none of the Sc5–Sc5 pairs at 3.13 Å, none of the Sc4–Sc5 pairs at 3.16 Å, none of the Sc5–Sc6 pairs at 3.42 Å and all of the Sc4–Sc6 pairs at 5.53 Å", "energy_meV_per_magnetic_atom": -6.1}, {"order": "spins opposed in all of the Sc4–Sc7 pairs at 3.31 Å (0.2 μB on only 1/3 of the Sc)", "energy_meV_per_magnetic_atom": -4.7}, {"order": "parallel spins", "energy_meV_per_magnetic_atom": 0}, {"order": "spins opposed in all of the Sc6–Sc6 pairs at 3.03 Å, none of the Sc5–Sc5 pairs at 3.13 Å and none of the Sc5–Sc6 pairs at 3.42 Å (0.2 μB on only 2/9 of the Sc)", "energy_meV_per_magnetic_atom": 2.4}]}, "ground_state": {"method": "r²SCAN", "program": "dft", "energy_above_hull_meV_per_atom": 117}, "notes_on_the_results": {"notes": ["By their coarse meshes of k-points, the list's energies can be several meV off.", "The polarisation is averaged over about 0.1 eV, and is negative since it favours the minority spin.", "The magnetic order is undecided, since the lowest states are too close to rank with confidence. One of them has opposed spins and no net moment, and the values are for another. Spins are opposed in all of the Sc5–Sc5 pairs at 3.14 Å and in all of the Sc4–Sc5 pairs at 3.17 Å. DFT often gives a metal weak moments that the real one lacks, so this one's may not be real.", "This is the lowest state found from 44 collinear starts. The list's distances and energies, per magnetic atom, are from rougher runs with fewer k-points, on the structure relaxed from parallel spins. With the two compared states relaxed and with the full k-points, this state lies 7.8 meV per magnetic atom below parallel spins. The list leaves out further states, from −2.6 up. The atoms that count as magnetic here are 31% of the Sc."]}}